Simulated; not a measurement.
{"formula": "CsAlThTe4", "space_group": "P2_1/m", "property": "relaxed structure and formation energy", "method": {"name": "r²SCAN+rVV10", "program": "our DFT code"}, "notes": ["A learned potential took the relaxation's first steps, and DFT finished it. No distortion of lower symmetry was looked for, except any that an order of spins or orbitals brings, so the crystal may be unstable against one.", "The values with spin–orbit coupling rest on a further run, with no atom moved. All the others leave it out. In our tests on ThN and ThTe, the coupling raised the formation energy by 0.01 eV per atom in our DFT code, but by 0.06 and 0.03 in VASP.", "The hull is built from a list of measured and predicted phases of these elements, in the same method. Most of those were relaxed by a learned potential and then loosely by DFT, which in a few left the potential's cell as it was.", "In our tests the cohesive energies of Th to Cm missed by up to 1 eV per atom.", "A label such as Te1 counts that element's sites, in the structure's order.", "The formation energy is relative to bcc Cs, fcc Al, fcc Th and trigonal Te.", "Our list of phases has no other structure of this formula, so none was compared.", "Thorium has no stable isotope, so this crystal is radioactive.", "The gap in r²SCAN+rVV10 is typically 20 to 30% too narrow, by our tests.", "With spin–orbit coupling a gap in r²SCAN+rVV10 is usually too narrow, so it needn't be nearer the real one than the gap without."], "values": {"formation_energy_eV_per_atom": -1.165, "energy_above_hull_meV_per_atom": 17, "cohesive_energy_eV_per_atom": 4.15, "band_gap_eV": 1.37, "gap_is_direct": false, "least_direct_gap_eV": 1.62, "density_g_per_cm3": 5.67, "volume_Å3_per_atom": 37.72, "magnetic_order": "none", "formation_energy_with_spin_orbit_eV_per_atom": -1.157, "band_gap_with_spin_orbit_eV": 1.24, "least_direct_gap_with_spin_orbit_eV": 1.53, "dimensions_of_bonding": 3, "is_polar": false, "nearest_neighbours_Å": {"Al–Te": 2.57, "Th–Te": 3.12, "Cs–Te": 3.66}, "neighbours": {"Cs": "9 Te at 3.66 to 4.35 Å and 1 Al at 4.14 Å", "Al": "4 Te (1 at 2.57, 1 at 2.58 and 2 at 2.62 Å) [AlTe₄ tetrahedron, angles 100 to 113°]", "Th": "8 Te (6 at 3.12 to 3.24 and 2 at 4.07 Å) and 2 Al at 3.71 and 3.81 Å [1 more Te at 4.59 Å]", "Te1": "1 Al at 2.58 Å, 3 Th (1 at 3.12 and 2 at 4.07 Å) and 1 Cs at 3.66 Å", "Te2": "1 Al at 2.57 Å, 1 Th at 3.16 Å and 4 Cs (1 at 3.94, 2 at 4.04 and 1 at 4.35 Å)", "Te3": "1 Al at 2.62 Å, 2 Th at 3.18 and 3.24 Å and 2 Cs at 3.90 and 4.02 Å"}, "lowest_mixture_of_other_formulas": [{"formula": "CsAlTe2", "space_group": "C2/c", "share_of_atoms": 0.571, "formation_energy_eV_per_atom": -1.0, "structure_is_from": "Alexandria"}, {"formula": "ThTe2", "space_group": "Pnma", "share_of_atoms": 0.429, "formation_energy_eV_per_atom": -1.425, "structure_is_by_analogy": true}], "energy_above_that_mixture_meV_per_atom": 17}, "structure": {"cell": {"a": 7.185, "b": 7.588, "c": 10.325, "beta": 110.26}, "sites": [["Cs", "2e", 0.229, 0.25, 0.0513], ["Al", "2e", 0.7813, 0.25, 0.669], ["Th", "2e", 0.2318, 0.25, 0.5546], ["Te", "2e", 0.5523, 0.25, 0.4136], ["Te", "2e", 0.59, 0.25, 0.8387], ["Te", "4f", 0.0297, 0.5135, 0.7065]], "relaxed_in": "r²SCAN+rVV10", "before_relaxation": {"source": "a calculated one from the Alexandria database", "space_group": "P2_1/m", "cell": {"a": 7.261, "b": 7.675, "c": 10.588, "beta": 109.49}, "sites": [["Cs", "2e", 0.2354, 0.25, 0.0511], ["Al", "2e", 0.7757, 0.25, 0.6613], ["Th", "2e", 0.2298, 0.25, 0.5526], ["Te", "2e", 0.5479, 0.25, 0.4129], ["Te", "2e", 0.5809, 0.25, 0.8272], ["Te", "4f", 0.0245, 0.5124, 0.7]]}}, "notes_on_the_results": {"notes": ["Through its 4 Te, Al shares edges with 4 Th. Through its 8 Te, Th shares edges with 4 Al and 4 Th, and corners with 2 Th. That count leaves out Cs.", "No moments survive from a start with parallel spins.", "The band gap is indirect, from Γ to a point near k = (0.47, 0, −0.29). The least direct gap lies at a point near k = (0.33, 0, −0.17). Here k is in the reciprocal axes of the conventional cell."], "on_the_method": {"known_error": "On compounds with a large volume per atom in our tests, it missed measured formation enthalpies by 0.06 eV per atom and volumes by 1.7% on average. Its competing phases and elements may have used any of our builds. Put on one zero, their energies agreed within 0.13 meV per atom in nine of ten, but about one magnetic run in fifty ended in another state."}}, "run_times": {"relaxation_and_ground_state": ["The learned potential PET-MAD, first guess at the structure, which DFT may not use (14 atoms): 19 s on 4 vCPUs (AMD EPYC).", "Our DFT code, r²SCAN+rVV10 single point (14 atoms, 3×3×3 k-mesh, spin-polarised): 6 s on 16 vCPUs (AMD EPYC).", "Our DFT code, r²SCAN+rVV10 single point (14 atoms, 12 k-points): 16 s on 4 vCPUs (Intel Xeon).", "Our DFT code, r²SCAN+rVV10 relaxation, 2 runs (14 atoms): 20 s (3×3×3 k-mesh, 8 steps) and 28 s (72 k-points, 4 steps) on 16 vCPUs (Intel Xeon).", "Our DFT code, r²SCAN+rVV10 single point with band energies, 3 runs (14 atoms, 24 k-points): from 9 s (bands at 20 k-points) to 17 s (bands at 55 k-points) on 16 vCPUs (Intel Xeon), summing to 39 s.", "Our DFT code, r²SCAN+rVV10+SOC single point with band energies, 2 runs (14 atoms, 12 k-points): 28 s (bands at 16 k-points) and 44 s (with a search for the band edges over many further k-points) on 16 vCPUs (Intel Xeon).", "Together these used 46 vCPU-minutes."]}}